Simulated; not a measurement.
{"formula": "Nb5Mo4Zn", "space_group": "P4/mmm", "property": "orbital make-up of the electronic states", "method": {"name": "r²SCAN, with Löwdin's projections of the states", "program": "our DFT code", "known_error": "In our tests on 61 crystals, our DFT code and VASP agreed within 0.05 eV on a centre and 1 point on a share nine times in ten, but another choice of orbitals often changes a share by 10 to 60% of itself, and typically moves a centre by 0.1 eV, or by 0.3 for an early metal's d and 0.7 for a metal's p."}, "notes": ["Our DFT code projects the states on free atoms' orbitals, made orthogonal by Löwdin's method, and our own script averages over energy, so counts and shares are approximate.", "A shell's centre is the mean energy of the middle 80% of its filled states, over all its element's atoms, and its marks are the means around their 10% and 90% points. Its count includes its share of the bonds, so a formally empty shell has one too.", "In our tests against measurement (in arXiv:1505.05245 and arXiv:2007.11150), r²SCAN put the d states of Zn and Cd 1.6 to 3.2 eV too high.", "Energies are from the Fermi level, and states are counted down to −17 eV. A shell may have gaps between its marks, so its centre is a mean and needn't be a level. Weight in a distant band can pull a mark far out, and the centre too.", "Densities of states are of both spins, and are converged to about 5%, except beside narrow peaks and in dips. Those at the Fermi level are averaged over about 0.1 eV, so beside a steep edge they take in its tail.", "The rest of the states lies in shells that aren't named, such as most elements' outer s, or in no orbital, as between the atoms. Most metals' empty p shells aren't projected on, so their neighbours' counts and shares take in part of that weight."], "structure": {"cell": {"a": 3.248, "c": 15.694}, "sites": [["Nb", "1a", 0, 0, 0], ["Nb", "2g", 0, 0, 0.2037], ["Nb", "2g", 0, 0, 0.4026], ["Mo", "2h", 0.5, 0.5, 0.1018], ["Mo", "2h", 0.5, 0.5, 0.3067], ["Zn", "1d", 0.5, 0.5, 0.5]], "relaxed_in": "r²SCAN", "starting_structure": "a calculated one from the Alexandria database"}, "values": {"filled_shells": {"Nb 4d": {"electrons_per_atom": 4.2, "centre_eV": -2.1, "lower_mark_eV": -3.9, "upper_mark_eV": -0.5}, "Mo 4d": {"electrons_per_atom": 5.3, "centre_eV": -2.02, "lower_mark_eV": -3.7, "upper_mark_eV": -0.6}, "Zn 3d": {"electrons_per_atom": 9.9, "centre_eV": -7.23, "lower_mark_eV": -7.4, "upper_mark_eV": -7.0}}, "states_at_the_fermi_level_per_eV_per_atom": 0.53, "mean_states_per_eV_per_atom_in_ranges_from_the_fermi_level": {"−1.5 to 0 eV": 1.15, "−0.3 to 0 eV": 0.74, "0 to 0.3 eV": 0.52, "0 to 1.5 eV": 0.54}, "shares_at_the_fermi_level_percent": {"Mo 4d": 40, "Nb 4d": 39, "the rest": 20}, "states_at_the_fermi_level_per_eV_per_atom_of_its_element": {"Nb 4d": 0.41, "Mo 4d": 0.54, "Zn 3d": 0.016}}, "ground_state": {"method": "r²SCAN", "program": "our DFT code", "energy_above_hull_meV_per_atom": 35, "magnetic_order": "none"}, "notes_on_the_results": {"notes": ["Within 1.5 eV of the Fermi level the density of states, per eV and atom and averaged over about 0.1 eV, is highest (1.35) at −0.80 eV. Within 1.5 eV of the Fermi level it is lowest (0.39) at +0.50 eV."]}, "run_times": {"this_property": ["Our DFT code, r²SCAN single point with density of states (10 atoms, 363 k-points, 2,000-point k-mesh for the density of states): 17 s on 16 vCPUs (AMD EPYC)."]}}